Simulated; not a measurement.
{"formula": "Ti4Ni2C", "space_group": "Fd-3m", "property": "optical response and colour of a metal", "method": {"name": "r²SCAN", "program": "dft", "known_error": "In our tests on 21 metals, its reflectance near 633 nm missed the measured one by 4 percentage points in the median, but by 19 to 28 in copper, TiN and AuAl₂, and in an earlier test by 38 in VN."}, "notes": ["The spectrum is that of independent particles, without local fields or spin–orbit coupling. The free electrons' damping isn't calculated, but taken as 0.1 eV. The transitions between bands are smeared by 0.1 eV, and their lifetimes, which would smooth peaks and dips, are left out.", "A reflectance is a flat surface's at normal incidence, and the colour is that of its mirror reflection in daylight. They and ε are means over polarisations. The film is free-standing and has that mean ε, and the sunlight is AM1.5G. The sphere is far smaller than the wavelength, and a value for a range is a mean over photon energy. The dip is the lowest clear local minimum from 390 to 750 nm, and its place is only rough.", "The lowest plasmon is taken as the first energy at which ε₁ rises through zero with an ε₂ under 2, or under 5 if that zero is sharp. The strongest peak of energy loss can lie far higher. Over 8 eV ε₁ often grazes zero, so the plasmon can be many eV wide, and another zero could have counted. Its energy hasn't been tested against measurement."], "structure": {"origin_choice": 2, "cell": {"a": 11.352}, "sites": [["Ti", "16c", 0, 0, 0], ["Ti", "48f", 0.4403, 0.125, 0.125], ["Ni", "32e", 0.2093, 0.2093, 0.2093], ["C", "16d", 0.5, 0.5, 0.5]], "relaxed_in": "r²SCAN", "starting_structure": "a calculated one from the Alexandria database"}, "values": {"unscreened_plasma_energy_of_free_electrons_eV": 1.67, "lowest_plasmon_eV": 15.31, "interband_onset_eV": null, "reflectance_percent": {"450 nm": 59, "550 nm": 49, "633 nm": 44, "650 nm": 44}, "permittivity_at_633_nm": {"ε1": 10, "ε2": 15}, "dip_in_reflectance": {"wavelength_nm": 650, "reflectance_percent": 44}, "interband_ε2": {"0.5 eV": 84, "0.75 eV": 42, "1 eV": 31, "1.25 eV": 26, "1.5 eV": 21, "2 eV": 16, "3 eV": 20, "5 eV": 8.5}, "colour_CIELAB": {"L*": 76, "a*": -2, "b*": -9, "C*": 9}, "sunlight_absorbed_by_an_opaque_piece_percent": 46, "daylight_through_a_10_nm_film_percent": 21, "absorption_of_a_small_sphere_in_water_um2_per_um3": {"400 to 700 nm": 9.7, "700 to 1350 nm": 5.8}, "mean_interband_ε2_from_800_to_2500_nm": 36}, "ground_state": {"method": "r²SCAN", "program": "dft", "energy_above_hull_meV_per_atom": 0, "magnetic_order": "none"}, "notes_on_the_results": {"notes": ["The mean ε₁ first rises through zero at 0.37 eV, but with an ε₂ of 108 that is too damped to count as a plasmon. The lowest zero that is sharp, or has little loss, is the plasmon at 15.31 eV.", "Up to 8 eV, the mean ε₂ of the transitions between bands has a local peak of 31 at 2.6 eV. It is already over 1 at 0.3 eV, the lowest energy that is looked at, so no onset is given. A clear window, in which it stays under 1 just above the plasmon, is looked for only where the plasmon lies under 5 eV.", "Between 0.5 and 5 eV, a small sphere of it in water absorbs with its most prominent peak at 1.76 eV, where its cross-section for each volume is 8.7 μm² per μm³ and ε is 5.9 + 16i. By 5 eV that cross-section has risen further, to 63. The sphere's plasmon needs ε₁ near −3.5 and a small ε₂."]}, "run_times": {"this_property": ["r²SCAN single point with independent-particle optics (28 atoms, 6×6×6 k-mesh, 413 bands, k·p interpolation between the k-points): 3.7 min on 4 vCPUs (Intel Xeon)."]}}